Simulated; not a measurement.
{"formula": "La2Pd2Zn", "space_group": "P4/mbm", "property": "Bader charges", "method": {"name": "r²SCAN, with Bader's analysis of the density", "program": "our DFT code", "known_error": "In our tests on over 100 crystals, our DFT code's and VASP's mean charges of an element differed by 0.01 e in the median, and by about 0.3 e at most, in perchlorates, where our DFT code's match a calculation with all the electrons."}, "notes": ["A Bader charge is not an oxidation state: in a salt it's usually smaller, and in an alloy it also counts how the atoms share the space.", "Our own script averages the atoms' charges, and gives any maximum of the density on a bond between two like atoms of a non-metal or metalloid to those atoms.", "Electrons between the atoms, as in an electride, count as an atom's unless the density has a maximum there."], "structure": {"cell": {"a": 7.692, "c": 4.01}, "sites": [["La", "4g", 0.1784, 0.6784, 0], ["Pd", "4h", 0.3711, 0.8711, 0.5], ["Zn", "2b", 0, 0, 0.5]], "relaxed_in": "r²SCAN", "starting_structure": "a calculated one from the Open Quantum Materials Database"}, "values": {"mean_charges_e": {"La": 1.41, "Pd": -1.17, "Zn": -0.48}, "mean_basin_volumes_Å3": {"La": 22.6, "Pd": 24.6, "Zn": 24.2}}, "ground_state": {"method": "r²SCAN", "program": "our DFT code", "energy_above_hull_meV_per_atom": 42, "magnetic_order": "none"}, "run_times": {"this_property": ["Our DFT code, r²SCAN single point with Bader charges (10 atoms, 384 k-points): 41 s on 4 vCPUs (AMD EPYC)."]}}